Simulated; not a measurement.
{"formula": "V2Ni6Ru", "space_group": "C2/m", "property": "magnetocrystalline anisotropy and orbital moments", "method": {"name": "r²SCAN with spin–orbit coupling, in the projected form, by second variation, summed by tetrahedra, without the spins' canting", "program": "dft", "known_error": "On 20 ferromagnetic metals in our tests, given their measured structures and orders, it had the measured easy direction for 16 and the anisotropy constant within a factor of two for 10, but another order can reverse its sign. r²SCAN has no unique form for spins that can tilt. On 60 random magnets with small cells, in the DFT code but with smearing, older PAW data and coarser k-meshes, the spin–orbit part in its multicollinear form, which we trust less, differed from the projected form's by a median of 21%, and had the other sign for 6."}, "notes": ["The anisotropy field is 2K/M, the magnetic hardness is √(K/μ₀M²), and the bound on the energy product is for a coercivity as large as that field.", "The anisotropy is for 0 K, and includes the dipolar energy. We haven't tested the orbital moments against measurements."], "caution": "Some of these results are doubtful; see the notes after them.", "values": {"anisotropy_constant_MJ_per_m3": 0.12, "anisotropy_energy_meV_per_magnetic_atom": 0.0086, "easy_axis": "[−0.07 0 1]", "hard_axis": "[1 0 0.45]", "direction_is_clear_of_the_k_point_error": true, "anisotropy_field_T": 1.5, "magnetic_hardness_parameter": 1.86, "bound_on_the_energy_product_kJ_per_m3": 9, "spin_magnetisation_T": 0.21, "orbital_moments_μB": {"spins along [−0.07 0 1]": {"V": -0.006, "Ni1": 0.025, "Ni2": 0.025, "Ni3": 0.02, "Ru": 0.02}, "spins along b": {"V": -0.006, "Ni1": 0.024, "Ni2": 0.02, "Ni3": 0.018, "Ru": 0.016}}}, "structure": {"cell": {"a": 8.159, "b": 3.497, "c": 7.601, "beta": 110.82}, "sites": [["V", "4i", 0.3312, 0, 0.7707], ["Ni", "4i", 0.0034, 0, 0.6647], ["Ni", "4i", 0.3324, 0, 0.1123], ["Ni", "4i", 0.3333, 0, 0.4467], ["Ru", "2a", 0, 0, 0]], "relaxed_in": "r²SCAN", "starting_structure": "a calculated one from the Alexandria database"}, "ground_state": {"method": "r²SCAN", "program": "dft", "energy_above_hull_meV_per_atom": 45, "magnetic_order": "ferrimagnetic", "kind_of_order_is_decided_in_this_method": false}, "notes_on_the_results": {"notes": ["In the calculated order, spins are opposed in all of the Ni3–V pairs at 2.45 Å and in all at 2.47 Å. An element's sites are numbered as they come in the structure. The real crystal's pattern can be another.", "Spin–orbit coupling is added to the collinear state by second variation. In r²SCAN the spin moments within atomic spheres are V −0.21, Ni1 0.39, Ni2 0.43, Ni3 0.25, Ru 0.37 μB. The magnetic atoms are taken to be those of V, Ni1, Ni2, Ni3 and Ru.", "The easiest direction is [−0.07 0 1]. Spins along b cost 0.0086 meV per magnetic atom more, and along [1 0 0.45], the hardest, 0.0173. The barrier between the first two is K = 0.123 MJ/m³, to within about 0.041 from the k-points and how they are summed.", "In meV per magnetic atom, the energy along b less that along [−0.07 0 1] is made of +0.0030 from spin–orbit coupling in second variation with smearing, +0.0058 from removing the smearing and −0.0001 from the dipolar fields between the atoms (without a sample's shape). Half the change in each element's spin–orbit energy is V −0.0006, Ni +0.0176, Ru −0.0144. That splits what two elements cause together equally between them, and would add up to the first part if second order were exact. The shares leave out what removing the smearing adds, so they are at best a rough guide to which element causes the anisotropy.", "Orbital moments are means over a site's atoms, projected on orthogonalised (Löwdin) atomic orbitals, in second variation, and positive where parallel to the atom's spin.", "The elements' parts nearly cancel, so second variation may be far off a self-consistent result.", "The dipolar part is summed over the spin density of the run without spin–orbit coupling. It leaves out each atom's field on itself, taking an atom to be all the points that lie nearest to it.", "In its projected form, r²SCAN sees the spin density only along the direction that is being tested, so a tilt of the spins away from that direction has no exchange field. Symmetry lets the spins cant when they lie along some of these directions. The projected form leaves out the energy of that canting, which can exceed the whole anisotropy, and reverse its sign.", "The finest k-mesh has 4,320 points. The directions' energies are summed on it by tetrahedra, which have no smearing but converge more slowly with the k-mesh. The density, the spin and orbital moments and the elements' shares have a Gaussian smearing of 0.1 eV. The PAW data and the cutoff, of 528 eV, are the defaults of the DFT code.", "The remaining notes are on the crystal's structure and ground state.", "The magnetic order is undecided, since the lowest states are too close to rank with confidence. DFT often gives a metal weak moments that the real one lacks, so this one's may not be real."]}, "run_times": {"this_property": ["r²SCAN single point (9 atoms, 540 k-points, spin-polarised): 28 s on 8 vCPUs (Intel Xeon).", "NumPy and SciPy, dipolar sum over the spin density: 3 s on 8 vCPUs (Intel Xeon).", "r²SCAN single point with force-theorem magnetic anisotropy, continued from the converged state (9 atoms, 540 k-points, 4,320-point k-mesh for the non-self-consistent bands, spin-polarised): 5.0 min on 8 vCPUs (Intel Xeon).", "Together these used 45 vCPU-minutes."]}}